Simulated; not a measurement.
{"formula": "C7H4N4O3Zn", "space_group": "P2_1/c", "property": "orbital make-up of the electronic states", "method": {"name": "r²SCAN+rVV10, with Löwdin's projections of the states", "program": "our DFT code", "known_error": "In our tests on 61 crystals, our DFT code and VASP agreed within 0.05 eV on a centre and 1 point on a share nine times in ten, but another choice of orbitals often changes a share by 10 to 60% of itself, and typically moves a centre by 0.1 eV, or by 0.3 for an early metal's d and 0.7 for a metal's p."}, "notes": ["Our DFT code projects the states on free atoms' orbitals, made orthogonal by Löwdin's method, and our own script averages over energy, so counts and shares are approximate.", "A shell's centre is the mean energy of the middle 80% of its filled states, over all its element's atoms, and its marks are the means around their 10% and 90% points. Its count includes its share of the bonds, so a formally empty shell has one too.", "In our tests against measurement (in arXiv:1505.05245 and arXiv:2007.11150), r²SCAN put the d states of Zn and Cd 1.6 to 3.2 eV too high.", "Energies are from the valence-band top, and states are counted down to −12 eV, or −17 for Zn 3d. A shell may have gaps between its marks, so its centre is a mean and needn't be a level. Weight in a distant band can pull a mark far out, and the centre too.", "The shares of the highest filled and the lowest empty state are means over any states that are degenerate with them. Those within 0.3 eV can differ, since a flatter band nearby can outweigh that state.", "The rest of the states lies in shells that aren't named, such as most elements' outer s, or in no orbital, as between the atoms. Most metals' empty p shells aren't projected on, so their neighbours' counts and shares take in part of that weight.", "The remaining notes are on the crystal's structure and ground state.", "The gap in r²SCAN+rVV10 is typically 20 to 30% too narrow, by our tests."], "caution": "Some of these results are doubtful; see the notes after them.", "structure": {"cell": {"a": 9.161, "b": 10.015, "c": 8.663, "beta": 110.17}, "sites": [["Zn", "4e", 0.1669, 0.1916, 0.3431], ["C", "4e", 0.0066, 0.058, 0.7353], ["C", "4e", 0.1159, 0.7076, 0.9395], ["C", "4e", 0.1845, 0.5838, 0.991], ["C", "4e", 0.2834, 0.6867, 0.6526], ["C", "4e", 0.3105, 0.5697, 0.1418], ["C", "4e", 0.3607, 0.1857, 0.1594], ["C", "4e", 0.486, 0.699, 0.3699], ["O", "4e", 0.2359, 0.1929, 0.0387], ["O", "4e", 0.3648, 0.1645, 0.304], ["O", "4e", 0.3784, 0.0327, 0.7067], ["N", "4e", 0.0063, 0.1894, 0.7036], ["N", "4e", 0.1052, 0.0104, 0.3778], ["N", "4e", 0.1653, 0.6746, 0.5166], ["N", "4e", 0.3531, 0.6958, 0.2183], ["H", "4e", 0.0873, 0.0119, 0.8444], ["H", "4e", 0.3344, 0.5983, 0.7231], ["H", "4e", 0.4775, 0.6182, 0.4509], ["H", "4e", 0.4866, 0.707, 0.9331]], "relaxed_in": "r²SCAN+rVV10", "starting_structure": "a measured one from the Crystallography Open Database"}, "values": {"filled_shells": {"Zn 3d": {"electrons_per_atom": 9.9, "centre_eV": -4.98, "lower_mark_eV": -6.4, "upper_mark_eV": -3.0}, "C 2p": {"electrons_per_atom": 2.3, "centre_eV": -5.96, "lower_mark_eV": -10.1, "upper_mark_eV": -1.4}, "O 2p": {"electrons_per_atom": 4.8, "centre_eV": -3.65, "lower_mark_eV": -7.9, "upper_mark_eV": -1.0}, "N 2p": {"electrons_per_atom": 3.7, "centre_eV": -4.84, "lower_mark_eV": -10.2, "upper_mark_eV": -1.2}, "H 1s": {"electrons_per_atom": 0.7, "centre_eV": -6.17, "lower_mark_eV": -10.2, "upper_mark_eV": -3.7}}, "shares_within_0.3_eV_of_the_valence_band_top_percent": {"C 2p": 58, "N 2p": 22, "O 2p": 19, "the rest": 1}, "shares_within_0.3_eV_of_the_conduction_band_bottom_percent": {"C 2p": 60, "N 2p": 26, "O 2p": 7, "H 1s": 1, "the rest": 6}, "shares_of_the_highest_filled_state_percent": {"C 2p": 54, "N 2p": 23, "O 2p": 21, "the rest": 2}, "shares_of_the_lowest_empty_state_percent": {"C 2p": 58, "N 2p": 23, "O 2p": 12, "the rest": 6}}, "ground_state": {"method": "r²SCAN+rVV10", "program": "our DFT code", "energy_above_hull_meV_per_atom": 140, "magnetic_order": "none"}, "notes_on_the_results": {"notes": ["What a shell has below the lowest energy that is counted, as in the 2s bands of N, O and F, is left out, so its count can be short. That limit may run through a band here, so the marks and centres of C 2p, N 2p and H 1s may depend on it."]}, "run_times": {"this_property": ["Our DFT code, r²SCAN+rVV10 single point with density of states (76 atoms, 3×3×3 k-mesh, 294-point k-mesh for the density of states): 3.4 min on 16 vCPUs (AMD EPYC)."]}}